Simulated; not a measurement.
{"formula": "K2Mn2(SO4)3", "space_group": "P2_13", "property": "a calculation that gave no result", "of": {"calculation": "magnetocrystalline anisotropy", "settings": {"functional": "r2SCAN", "self-consistent": false}}, "method": {"name": "magnetocrystalline anisotropy, for the crystal as relaxed in r²SCAN+U (U = 1.7 eV on Mn)", "program": "dft"}, "notes": ["The remaining notes are on the crystal's structure and ground state.", "In our tests on oxides of divalent Mn or Ni, the gap in r²SCAN with a U was mostly too narrow, by up to 1.8 eV.", "r²SCAN+U can choose the wrong magnetic order, or give one to a crystal that really has none."], "caution": "The crystal's structure or ground state is in some doubt; see the notes after the results.", "structure": {"cell": {"a": 10.145}, "sites": [["K", "4a", 0.0519, 0.0519, 0.0519], ["K", "4a", 0.8155, 0.8155, 0.8155], ["Mn", "4a", 0.333, 0.333, 0.333], ["Mn", "4a", 0.5912, 0.5912, 0.5912], ["S", "12b", 0.0152, 0.2225, 0.3761], ["O", "12b", -0.0008, 0.0854, 0.3276], ["O", "12b", 0.0031, 0.0639, 0.7434], ["O", "12b", 0.0348, 0.8147, 0.2247], ["O", "12b", 0.0926, 0.8455, 0.7486]], "relaxed_in": "r²SCAN+U (U = 1.7 eV on Mn)", "starting_structure": "a measured one from the Crystallography Open Database"}, "ground_state": {"method": "r²SCAN+U", "program": "dft", "energy_above_hull_meV_per_atom": 0, "magnetic_order": "antiferromagnetic", "kind_of_order_is_decided_in_this_method": false}, "notes_on_the_results": {"notes": ["The anisotropy is not settled, since the spins' response to spin–orbit coupling comes out unstable. An unstable response may be the method's fault, or the calculated collinear order may be no minimum.", "The remaining notes are on the crystal's structure and ground state.", "The magnetic order is undecided, since the lowest states are too close to rank with confidence."]}, "run_times": {"this_calculation": ["r²SCAN single point with force-theorem magnetic anisotropy, stopped by an error, 2 runs (76 atoms, 3×3×3 k-mesh, spin-polarised): 11 to 27 min each on 16 vCPUs.", "r²SCAN single point with force-theorem magnetic anisotropy, stopped by an error (76 atoms, 3×3×3 k-mesh, spin-polarised): 34 min on 32 vCPUs (Intel Xeon).", "Together these used 28 vCPU-hours."]}}